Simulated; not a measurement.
{"formula": "CuBSe2", "space_group": "C2/m", "property": "relaxed structure and formation energy", "method": {"name": "r²SCAN", "program": "dft", "known_error": "On compounds other than oxides and halides in our tests, it missed measured formation enthalpies by 0.06 eV per atom and volumes by 1.6% on average. Its competing phases and elements may have used any of our builds. Put on one zero, their energies agreed within 0.13 meV per atom in nine of ten, but about one magnetic run in fifty ended in another state."}, "notes": ["A learned potential took the relaxation's first steps, and DFT finished it. No distortion of lower symmetry was looked for, except any that an order of spins or orbitals brings, so the crystal may be unstable against one.", "The hull is built from a list of measured and predicted phases of these elements, in the same method. Most of those were relaxed by a learned potential and then loosely by DFT, which in a few left the potential's cell as it was.", "In our tests the cohesive energies of 22 transition metals missed by 0.4 eV per atom on average, and a compound carries its elements' errors in proportion.", "The states at the Fermi level are averaged over about 0.1 eV.", "A label such as Se1 counts that element's sites, in the structure's order.", "The formation energy is relative to fcc Cu, α-rhombohedral B and trigonal Se.", "r²SCAN puts Cu's and Ag's filled d levels too high, so such a compound's gap is typically 0.6 to 1.1 eV too narrow, and can close."], "values": {"formation_energy_eV_per_atom": -0.129, "energy_above_hull_meV_per_atom": 99, "cohesive_energy_eV_per_atom": 3.91, "band_gap_eV": 0.0, "states_at_fermi_level_per_eV_per_atom": 0.16, "unenhanced_sommerfeld_coefficient_mJ_per_K2_per_mol_of_atoms": 0.38, "density_g_per_cm3": 5.2, "volume_Å3_per_atom": 18.56, "magnetic_order": "none", "dimensions_of_bonding": 3, "is_polar": false, "nearest_neighbours_Å": {"B–B": 1.67, "B–Se": 2.06, "Cu–Se": 2.38}, "neighbours": {"Cu": "6 Se (2 at 2.38, 2 at 2.53 and 2 at 3.11 Å) [CuSe₆ octahedron, uneven bonds, angles 82 to 98°]", "B": "1 B at 1.67 Å and 3 Se (1 at 2.06 and 2 at 2.11 Å)", "Se1": "2 B at 2.11 Å (80° apart) and 2 Cu at 2.53 Å", "Se2": "1 B at 2.06 Å and 4 Cu (2 at 2.38 and 2 at 3.11 Å)"}, "shortest_distances_of_other_pairs_Å": {"Cu–B": 3.18, "Cu–Cu": 3.63}, "lowest_mixture_of_other_formulas": [{"formula": "Cu3BSe4", "space_group": "I-42m", "share_of_atoms": 0.667, "formation_energy_eV_per_atom": -0.224, "structure_is_from": "Alexandria"}, {"formula": "BSe", "space_group": "C2/m", "share_of_atoms": 0.333, "formation_energy_eV_per_atom": -0.238, "structure_is_from": "our own calculations"}], "energy_above_that_mixture_meV_per_atom": 99}, "structure": {"cell": {"a": 10.091, "b": 7.264, "c": 4.068, "beta": 95.25}, "sites": [["Cu", "4e", 0.25, 0.25, 0], ["B", "4i", 0.0398, 0, 0.3288], ["Se", "4g", 0, 0.2218, 0], ["Se", "4i", 0.2452, 0, 0.3774]], "relaxed_in": "r²SCAN", "before_relaxation": {"source": "a calculated one from the Alexandria database", "space_group": "C2/m", "cell": {"a": 10.19, "b": 7.339, "c": 4.115, "beta": 95.22}, "sites": [["Cu", "4e", 0.25, 0.25, 0], ["B", "4i", 0.0386, 0, 0.3286], ["Se", "4g", 0, 0.2192, 0], ["Se", "4i", 0.243, 0, 0.3741]]}}, "notes_on_the_results": {"notes": ["Through its 6 Se, Cu shares edges with 4 Cu and 2 B, and corners with 6 Cu (Cu–Se–Cu 166 to 171°) and 4 B. Through its 3 Se, B shares edges with 2 Cu and 1 B, and corners with 4 Cu.", "Another structure of this formula, one from the Materials Project in space group I-42d, lies 57 meV per atom below the crystal. That structure has a formation energy of −0.186 eV per atom and 16.9 Å³ per atom, and is listed with 8 atoms in its primitive cell. On its own mesh of k-points, that structure's gap is 1.7 eV in r²SCAN. The Materials Project or the COD lists a sample in that space group.", "No lower state came from starting with parallel spins.", "It has no gap, as the valence and conduction bands overlap, by at least 0.62 eV."]}, "run_times": {"relaxation_and_ground_state": ["The learned potential PET-MAD, first guess at the structure, which DFT may not use (8 atoms): 9 s on 4 vCPUs (Intel Xeon).", "r²SCAN single point, 4 runs (8 atoms): from 11 s (72 k-points, spin-polarised) to 17 s (240 k-points, spin-polarised, light settings) on 4 vCPUs (AMD EPYC), summing to 55 s.", "r²SCAN single point (8 atoms, 588 k-points): 13 s on 16 vCPUs (AMD EPYC).", "r²SCAN relaxation (8 atoms, 250 k-points, 5 steps): 13 s on 16 vCPUs (AMD EPYC).", "r²SCAN single point with band energies, 2 runs (8 atoms, 320 k-points): 15 s (bands at 438 k-points) and 27 s (bands at 1,398 k-points) on 16 vCPUs (AMD EPYC).", "r²SCAN single point with band energies, 2 runs (8 atoms, 320 k-points): 15 s (bands at 30 k-points) and 19 s (bands at 62 k-points) on 4 vCPUs (AMD EPYC).", "Together these used 25 vCPU-minutes."]}}